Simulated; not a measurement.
{"formula": "GeSe2", "space_group": "I-42d", "property": "Seebeck coefficient against doping and temperature", "of": {"carriers": "holes"}, "method": {"name": "Boltzmann equation at a constant relaxation time, on r²SCAN's bands with spin–orbit coupling and without rVV10", "program": "The DFT code and BoltzTraP2 26.3.1", "known_error": "In our only tests with gaps over 1 eV in r²SCAN, on three oxides and TiCoSb, whose gaps reach 2.2 eV, it fell short of all 14 measured coefficients, typically by a third."}, "notes": ["BoltzTraP2 interpolated the bands from 174 k-points that symmetry leaves distinct, and misses further points near the edges by about 1 meV.", "Each mass is that of one parabolic band with as many holes and the same conductivity or Seebeck coefficient.", "The values without an axis are for grains of all orientations side by side.", "While one sign of carrier conducts, the coefficient depends on how the relaxation time changes with energy, and not on its length. The second set of values has scattering in proportion to the density of states, which in doped crystals missed measurements by more, nearly always falling short, and sometimes had the wrong sign.", "Doping only moves the Fermi level in the static crystal's bands, which is crude at 10²¹ per cm³. Phonon drag and polarons are left out, and whether the crystal can be so doped or so heated isn't calculated.", "The remaining notes are on the crystal's structure and ground state.", "The gap in r²SCAN+rVV10 is typically 20 to 30% too narrow, by our tests."], "caution": "Some of these results are doubtful; see the notes after them.", "structure": {"cell": {"a": 5.798, "c": 9.629}, "sites": [["Ge", "4a", 0, 0, 0], ["Se", "8d", 0.2474, 0.25, 0.125]], "relaxed_in": "r²SCAN+rVV10", "starting_structure": "a calculated one from the Materials Project"}, "values": {"net_doping_per_cm3": [1e+18, 1e+19, 1e+20, 1e+21], "seebeck_coefficient_microvolt_per_K": {"300 K": [455, 267, 142, 103], "600 K": [657, 462, 286, 156], "900 K": [752, 554, 362, 187]}, "seebeck_coefficient_with_scattering_by_density_of_states_microvolt_per_K": {"300 K": [368, 177, 33, -15], "600 K": [500, 304, 124, 14], "900 K": [597, 400, 208, 59]}, "seebeck_coefficient_by_axis_microvolt_per_K": {"a": {"300 K": [479, 290, 159, 106], "600 K": [678, 482, 302, 159], "900 K": [762, 564, 370, 190]}, "c": {"300 K": [429, 240, 115, 95], "600 K": [620, 426, 256, 148], "900 K": [732, 534, 344, 181]}}, "conductivity_over_relaxation_time_1e18_per_ohm_m_s": {"300 K": [0.039, 0.38, 3.1, 21], "600 K": [0.025, 0.25, 2.3, 18], "900 K": [0.018, 0.18, 1.7, 15]}, "conductivity_over_relaxation_time_by_axis_1e18_per_ohm_m_s": {"a": {"300 K": [0.031, 0.31, 2.9, 23], "600 K": [0.024, 0.24, 2.3, 19], "900 K": [0.018, 0.18, 1.8, 15]}, "c": {"300 K": [0.057, 0.53, 3.5, 18], "600 K": [0.028, 0.27, 2.4, 15], "900 K": [0.017, 0.17, 1.6, 13]}}, "undoped_seebeck_coefficient_microvolt_per_K": {"900 K": -314}, "undoped_seebeck_coefficient_with_scattering_by_density_of_states_microvolt_per_K": {"900 K": -475}, "undoped_seebeck_coefficient_by_axis_microvolt_per_K": {"a": {"900 K": -246}, "c": {"900 K": -430}}, "undoped_conductivity_over_relaxation_time_1e18_per_ohm_m_s": {"900 K": 0.00014}, "undoped_conductivity_over_relaxation_time_by_axis_1e18_per_ohm_m_s": {"a": {"900 K": 0.00013}, "c": {"900 K": 0.00015}}, "undoped_carriers_of_each_sign_per_cm3": {"900 K": 2800000000000000.0}, "fermi_level_below_the_valence_band_top_eV": {"300 K": [-0.07, -0.01, 0.08, 0.21], "600 K": [-0.23, -0.11, 0.02, 0.17], "900 K": [-0.44, -0.26, -0.08, 0.12]}, "conductivity_mass_in_electron_masses": {"300 K": [0.72, 0.74, 0.9, 1.3], "600 K": [1.1, 1.1, 1.2, 1.6], "900 K": [1.6, 1.6, 1.6, 1.9]}, "seebeck_mass_in_electron_masses": {"300 K": [0.74, 0.78, 1.2, 3.7], "600 K": [1.8, 1.8, 2.1, 3.2], "900 K": [2.5, 2.5, 2.6, 2.9]}, "highest_power_factor_over_relaxation_time_1e10_W_per_m_K2_s": {"300 K": 23, "600 K": 43, "900 K": 51}, "doping_at_that_power_factor_per_cm3": {"300 K": 1e+21, "600 K": 1e+21, "900 K": 1e+21}, "seebeck_coefficient_at_that_power_factor_microvolt_per_K": {"300 K": 103, "600 K": 156, "900 K": 187}, "gap_of_these_bands_eV": 1.76}, "ground_state": {"method": "r²SCAN+rVV10", "program": "dft", "energy_above_hull_meV_per_atom": 0, "magnetic_order": "none"}, "notes_on_the_results": {"notes": ["The bands have a gap of 1.76 eV, against a gap of 1.82 eV without spin–orbit coupling.", "Within 0.3 eV of their top, the valence bands have maxima at Γ (one valley), at a point near k = (0.6, 0, 0) (4 valleys, with one spin, 0.17 eV lower), at a point near k = (0.6, 0, 0) (4 valleys, with one spin, 0.23 eV lower) and at Γ (one valley, 0.29 eV lower). Here k is in the reciprocal axes of the conventional cell. Valleys with a barrier of under 15 meV between them count as one. Where the coupling parts the spins, a valley that is named for a point may lie beside it.", "The undoped values hang on the gap, and the coefficient above all on the assumption that electrons and holes have the same relaxation time. At 900 K they hold only for a perfect crystal, since a real one's defects can outnumber so few carriers. At 900 K the coefficient can be tens of μV/K off, since the sums count no state over 18 kT from the Fermi level. At 300 and 600 K the gap is too wide for the sums to give them.", "The highest power factor is sought among the dopings of 10¹⁷ to 10²¹ per cm³ that give the coefficient the carriers' own sign, and leave the Fermi level within 0.5 eV of the gap. At 300, 600 and 900 K it is still rising at one of those limits."]}, "run_times": {"this_property": ["r²SCAN single point, 2 runs (6 atoms): 6 s (75 k-points) and 13 s (245 k-points) on 4 vCPUs (AMD EPYC).", "r²SCAN single point with band energies, 2 runs (6 atoms, 75 k-points): 10 s (bands at 29 k-points) and 15 s (bands at 60 k-points) on 4 vCPUs (AMD EPYC).", "r²SCAN+SOC single point with band energies, 3 runs (6 atoms, 75 k-points): from 10 s (bands at 30 k-points) to 25 s (bands at 115 k-points) on 16 vCPUs (AMD EPYC), summing to 52 s.", "BoltzTraP2, band interpolation and Boltzmann transport (6 atoms, 14 bands, 174 irreducible k-points): 7 s on 4 vCPUs (Intel Xeon).", "BoltzTraP2, band interpolation and search for valleys (6 atoms, 14 bands, 174 irreducible k-points): 3 s on 4 vCPUs (Intel Xeon).", "Together these used 17 vCPU-minutes."]}}